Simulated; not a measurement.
{"formula": "Sr2RhIrN2", "space_group": "Pmmm", "property": "orbital make-up of the electronic states", "method": {"name": "r²SCAN, with Löwdin's projections of the states", "program": "our DFT code", "known_error": "In our tests on 61 crystals, our DFT code and VASP agreed within 0.05 eV on a centre and 1 point on a share nine times in ten, but another choice of orbitals often changes a share by 10 to 60% of itself, and typically moves a centre by 0.1 eV, or by 0.3 for an early metal's d and 0.7 for a metal's p."}, "notes": ["Our DFT code projects the states on free atoms' orbitals, made orthogonal by Löwdin's method, and our own script averages over energy, so counts and shares are approximate.", "A shell's centre is the mean energy of the middle 80% of its filled states, over all its element's atoms, and its marks are the means around their 10% and 90% points. Its count includes its share of the bonds, so a formally empty shell has one too.", "What a shell has below the lowest energy that is counted, as in the 2s bands of N, O and F, is left out, so its count can be short.", "Energies are from the Fermi level, and states are counted down to −12 eV. A shell may have gaps between its marks, so its centre is a mean and needn't be a level. Weight in a distant band can pull a mark far out, and the centre too.", "Densities of states are of both spins, and are converged to about 5%, except beside narrow peaks and in dips. Those at the Fermi level are averaged over about 0.1 eV, so beside a steep edge they take in its tail.", "The rest of the states lies in shells that aren't named, such as most elements' outer s, or in no orbital, as between the atoms. Most metals' empty p shells aren't projected on, so their neighbours' counts and shares take in part of that weight.", "The empty d shell of Sr is projected on for the shares, and not for the counts.", "The d shell of Sr is wide enough to take in part of the neighbours' states, so its weight at the Fermi level can be too high.", "These states are calculated without spin–orbit coupling, which would split Ir 5d."], "structure": {"cell": {"a": 3.737, "b": 3.777, "c": 7.871}, "sites": [["Sr", "2q", 0, 0, 0.2485], ["Rh", "1f", 0.5, 0.5, 0], ["Ir", "1h", 0.5, 0.5, 0.5], ["N", "1b", 0.5, 0, 0], ["N", "1g", 0, 0.5, 0.5]], "relaxed_in": "r²SCAN", "starting_structure": "a calculated one from the Open Quantum Materials Database"}, "values": {"filled_shells": {"Rh 4d": {"electrons_per_atom": 8.0, "centre_eV": -2.35, "lower_mark_eV": -5.2, "upper_mark_eV": -0.9}, "Ir 5d": {"electrons_per_atom": 7.7, "centre_eV": -2.47, "lower_mark_eV": -5.8, "upper_mark_eV": -0.9}, "N 2p": {"electrons_per_atom": 4.2, "centre_eV": -4.47, "lower_mark_eV": -6.7, "upper_mark_eV": -1.7}}, "states_at_the_fermi_level_per_eV_per_atom": 0.31, "mean_states_per_eV_per_atom_in_ranges_from_the_fermi_level": {"−1.5 to 0 eV": 0.57, "−0.3 to 0 eV": 0.35, "0 to 0.3 eV": 0.3, "0 to 1.5 eV": 0.3}, "shares_at_the_fermi_level_percent": {"Rh 4d": 29, "N 2p": 25, "Ir 5d": 24, "Sr 4d": 15, "the rest": 7}, "states_at_the_fermi_level_per_eV_per_atom_of_its_element": {"Sr 4d": 0.14, "Rh 4d": 0.55, "Ir 5d": 0.44, "N 2p": 0.23}}, "ground_state": {"method": "r²SCAN", "program": "our DFT code", "energy_above_hull_meV_per_atom": 0, "magnetic_order": "none"}, "notes_on_the_results": {"notes": ["Within 1.5 eV of the Fermi level the density of states, per eV and atom and averaged over about 0.1 eV, is highest (1.15) at the lower end of that range. Within 1.5 eV of the Fermi level it is lowest (0.28) at +1.05 eV."]}, "run_times": {"this_property": ["Our DFT code, r²SCAN single point with density of states, 2 runs (6 atoms, 500 k-points, 2,754-point k-mesh for the density of states): 14 to 17 s each on 16 vCPUs (AMD EPYC).", "Of these, the runs added for the analysis of the shells (methods run: r²SCAN) used 3.7 vCPU-minutes.", "Of these, the runs added for the analysis of the Fermi level (methods run: r²SCAN) used 4.5 vCPU-minutes.", "A calculation may also rest on runs that weren't added for it."]}}